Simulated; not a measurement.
{"formula": "Ba2Pt4AgGa3", "space_group": "P-4m2", "property": "orbital make-up of the electronic states", "method": {"name": "r²SCAN, with Löwdin's projections of the states", "program": "our DFT code", "known_error": "In our tests on 61 crystals, our DFT code and VASP agreed within 0.05 eV on a centre and 1 point on a share nine times in ten, but another choice of orbitals often changes a share by 10 to 60% of itself, and typically moves a centre by 0.1 eV, or by 0.3 for an early metal's d and 0.7 for a metal's p."}, "notes": ["Our DFT code projects the states on free atoms' orbitals, made orthogonal by Löwdin's method, and our own script averages over energy, so counts and shares are approximate.", "A shell's centre is the mean energy of the middle 80% of its filled states, over all its element's atoms, and its marks are the means around their 10% and 90% points. Its count includes its share of the bonds, so a formally empty shell has one too.", "Energies are from the Fermi level, and states are counted down to −12 eV, or −17 for Ba 5p, Ga 4s and Ga 4p. A shell may have gaps between its marks, so its centre is a mean and needn't be a level. Weight in a distant band can pull a mark far out, and the centre too.", "Densities of states are of both spins, and are converged to about 5%, except beside narrow peaks and in dips. Those at the Fermi level are averaged over about 0.1 eV, so beside a steep edge they take in its tail.", "The rest of the states lies in shells that aren't named, such as most elements' outer s, or in no orbital, as between the atoms. Most metals' empty p shells aren't projected on, so their neighbours' counts and shares take in part of that weight.", "The empty d shell of Ba is projected on for the shares, and not for the counts.", "The d shell of Ba is wide enough to take in part of the neighbours' states, so its weight at the Fermi level can be too high.", "These states are calculated without spin–orbit coupling, which would split Ba 5p and Pt 5d."], "values": {"filled_shells": {"Ba 5p": {"electrons_per_atom": 5.9, "centre_eV": -13.29, "lower_mark_eV": -13.5, "upper_mark_eV": -12.0}, "Pt 5d": {"electrons_per_atom": 9.2, "centre_eV": -3.12, "lower_mark_eV": -4.8, "upper_mark_eV": -1.8}, "Ag 4d": {"electrons_per_atom": 9.8, "centre_eV": -4.76, "lower_mark_eV": -5.4, "upper_mark_eV": -2.5}, "Ga 4s": {"electrons_per_atom": 1.4, "centre_eV": -6.55, "lower_mark_eV": -8.3, "upper_mark_eV": -1.5}, "Ga 4p": {"electrons_per_atom": 2.3, "centre_eV": -3.3, "lower_mark_eV": -7.0, "upper_mark_eV": -0.5}}, "states_at_the_fermi_level_per_eV_per_atom": 0.43, "mean_states_per_eV_per_atom_in_ranges_from_the_fermi_level": {"−1.5 to 0 eV": 0.35, "−0.3 to 0 eV": 0.44, "0 to 0.3 eV": 0.45, "0 to 1.5 eV": 0.46}, "shares_at_the_fermi_level_percent": {"Ga 4p": 34, "Pt 5d": 26, "Ba 5d": 17, "Ga 4s": 6, "Ag 4d": 1, "the rest": 16}, "states_at_the_fermi_level_per_eV_per_atom_of_its_element": {"Ba 5d": 0.37, "Pt 5d": 0.28, "Ag 4d": 0.051, "Ga 4s": 0.085, "Ga 4p": 0.49}}, "structure": {"cell": {"a": 4.508, "c": 10.49}, "sites": [["Ba", "2g", 0, 0.5, 0.2484], ["Pt", "1a", 0, 0, 0], ["Pt", "1b", 0.5, 0.5, 0], ["Pt", "2g", 0, 0.5, 0.6433], ["Ag", "1c", 0.5, 0.5, 0.5], ["Ga", "1d", 0, 0, 0.5], ["Ga", "2g", 0, 0.5, 0.8855]], "relaxed_in": "r²SCAN", "starting_structure": "a calculated one from the Alexandria database"}, "ground_state": {"method": "r²SCAN", "program": "our DFT code", "energy_above_hull_meV_per_atom": 64, "magnetic_order": "none"}, "notes_on_the_results": {"notes": ["Within 1.5 eV of the Fermi level the density of states, per eV and atom and averaged over about 0.1 eV, is highest (0.61) at +1.00 eV. Within 1.5 eV of the Fermi level it is lowest (0.24) at −0.70 eV."]}, "run_times": {"this_property": ["Our DFT code, r²SCAN single point with density of states, 2 runs (10 atoms, 256 k-points, 1,575-point k-mesh for the density of states): 24 to 32 s each on 16 vCPUs (AMD EPYC).", "Of these, the runs added for the analysis of the shells (methods run: r²SCAN) used 8.5 vCPU-minutes.", "Of these, the runs added for the analysis of the Fermi level (methods run: r²SCAN) used 6.4 vCPU-minutes.", "A calculation may also rest on runs that weren't added for it."]}}